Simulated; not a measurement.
{"material": "amorphous SiO₂/largely crystalline HfO₂ with an oxide layer of 50% Mg and 50% Y", "family": "dipole layers between amorphous silica and largely crystalline hafnia", "design": {"dopant": "Mg", "codopant": "Y", "share": 50}, "added_cations_1e14_per_cm2": {"Mg": 3.63, "Y": 3.63}, "method": "Learned potentials made this structure. NEP89 quenched the two films, and PET-MAD relaxed them, and then, with every mass set to 25 u, melted the middle of the stack at 5000 K, held it at 3200 K for 4.5 ps, cooled it to 1400 K in 9 ps and then to 100 K, and relaxed it. r²SCAN at 500 eV (PAW, Γ point, dipole correction) then relaxed it for up to 12 steps, towards 0.12 eV/Å. Atoms tagged 0 stayed where the potentials put them, and those tagged 2 moved as one body. The undoped stacks' and crystalline oxides' values were calculated beforehand in the DFT code, with the same PAW files. A threshold shift is the vacuum step of a blank, which is the same stack with a layer of HfO₂, less this stack's.", "check_against_measurements": "This method missed its check: for six elements, differences between mean shifts were 0.32 V off, where 0.25 was allowed and predicting no change gives 0.44. That supports a large change's direction, and not its size. The other quantities are unchecked. Measured with Y alone, in other stacks: −0.14 V for 0.1 nm of its oxide, and −0.22 V for 0.7 nm (Zheng et al., IEEE Transactions on Electron Devices, 2022).", "limits": "There is no silicon channel, gate metal or fixed charge, and the layer was put at the interface by hand. The potentials have no explicit long-range electrostatics. PET-MAD's energies favour large dipoles more than r²SCAN's do, so it probably exaggerates differences between layers. The slab's free faces can set its gap. The melt's height is fixed by an assumed volume for each oxide, which the added thickness mostly repeats.", "note": "This is one small glass. Its step scatters from glass to glass by 0.6 to 1.2 V, depending on the layer, so only the mean of many is a prediction. A state's shares are as the DFT code divides it among the atoms, and another division would give other shares.", "zero_of_the_shifts": "The blank only adds HfO₂ to HfO₂, which should shift nothing, yet its vacuum step lies 0.26 ± 0.05 V from that of the stack with no layer, for an unknown cause. So the zero of these shifts is unsure by about that much, and those from the blank were mostly more negative than the measured ones.", "threshold_shift_of_all_cells_V": {"mean": -0.422, "standard_error": 0.072, "cells": 128, "mean_from_the_stack_with_no_layer": -0.158}, "r2SCAN": {"vacuum_step_hafnia_less_silica_eV": -0.436, "slab_gap_eV": 4.006, "highest_filled_state_shares": {"O": 0.94, "Si": 0.0, "Hf": 0.06, "Y": 0.0, "Mg": 0.0}, "lowest_empty_state_shares": {"O": 0.62, "Si": 0.14, "Hf": 0.14, "Y": 0.06, "Mg": 0.04}, "threshold_shift_V": -1.355, "largest_force_left_eV_per_angstrom": 0.087, "dopants": {"Mg": {"effective_coordination_number": 4.45, "oxygen_bond_angstrom": 2.069, "share_of_its_oxygens_on_Si": 0.47, "share_of_its_oxygens_on_Hf": 0.47}, "Y": {"effective_coordination_number": 5.5, "oxygen_bond_angstrom": 2.291, "share_of_its_oxygens_on_Si": 0.44, "share_of_its_oxygens_on_Hf": 0.61}}, "Si_O_Si_bridges": 40, "oxygens_on_one_Si": 16, "O_O_bonds": 0}, "structure_from_the_learned_potentials": {"cell_angstrom": [10.5, 10.5, 29.0], "elements": "O O Si O Si O Si O O O O Si O Si O O Si O O O O O O Si O O O O Si O O O Si Si Si O O Si O O Si O Si O O Si Si O O Si O Si Si O Si Si O O O O O O O O O O O Si O O Si Si Hf O O Hf O Hf Hf O O O O O O Hf O Hf O O O O O Hf Hf O Hf Hf O O Hf Hf O O Hf Hf Hf O O Hf O Hf O O O O O O Hf Hf O O O Hf O Hf O O O O O O O O O O O O Hf O O O Hf Hf O O Y Mg O O O Y O O Mg Y Y O Mg Mg O O", "tags": "111000110001001010101111110011110111101001001100010100001011100110110101222222112212222211212222122111211211212111222212121211211121111121121121111111111111111111", "positions_angstrom": [[6.746, 2.604, 10.411], [2.547, 4.24, 13.957], [0.4, 6.152, 10.917], [10.055, 2.446, 9.163], [4.059, 4.326, 6.213], [10.076, 6.903, 8.005], [2.536, 5.669, 13.144], [6.39, 6.652, 15.03], [9.13, 8.247, 6.126], [6.52, 6.773, 7.968], [8.006, 0.011, 6.058], [5.142, 9.52, 10.894], [5.602, 4.932, 6.147], [1.937, 6.441, 5.905], [1.128, 7.276, 9.968], [5.473, 0.71, 6.796], [8.416, 7.831, 11.592], [7.048, 4.171, 8.2], [7.215, 7.281, 12.548], [9.766, 10.467, 7.911], [9.154, 0.359, 10.338], [8.09, 7.89, 9.996], [4.116, 10.226, 9.894], [3.223, 1.022, 9.659], [4.924, 4.595, 9.828], [9.688, 6.826, 11.77], [3.003, 5.303, 5.367], [2.064, 6.485, 7.531], [9.269, 0.247, 11.928], [7.417, 4.457, 16.258], [3.894, 2.453, 10.098], [1.96, 6.947, 13.929], [3.913, 1.186, 6.64], [10.073, 1.39, 16.288], [6.563, 4.154, 9.843], [8.156, 1.346, 12.44], [1.533, 5.543, 11.862], [9.46, 9.825, 6.421], [7.217, 5.076, 10.963], [7.665, 1.368, 8.253], [1.809, 9.397, 6.163], [8.774, 9.26, 12.26], [6.841, 5.403, 7.145], [6.835, 9.361, 8.172], [0.41, 0.209, 15.659], [0.504, 3.441, 10.053], [6.793, 7.977, 9.027], [0.389, 10.054, 5.638], [3.007, 0.001, 5.93], [6.757, 1.447, 11.535], [3.948, 2.685, 5.921], [3.577, 3.871, 9.21], [1.074, 7.456, 8.366], [0.328, 6.162, 5.6], [9.141, 1.09, 8.928], [9.542, 6.713, 6.478], [9.214, 7.924, 14.54], [3.537, 4.511, 7.694], [6.456, 10.477, 10.912], [5.689, 1.698, 12.698], [10.236, 4.867, 10.169], [3.166, 1.264, 8.085], [1.465, 8.93, 7.726], [0.774, 2.804, 11.529], [4.06, 5.701, 12.578], [2.218, 7.992, 5.401], [0.244, 0.484, 12.516], [6.142, 5.076, 15.357], [8.254, 5.712, 6.365], [1.966, 3.89, 9.464], [6.946, 0.243, 7.302], [1.476, 1.37, 11.908], [9.78, 8.792, 23.195], [2.777, 2.295, 21.626], [8.026, 4.699, 23.622], [8.029, 0.884, 22.107], [9.775, 2.297, 21.624], [4.528, 0.884, 22.11], [0.303, 6.864, 15.001], [2.888, 3.939, 18.151], [2.777, 7.542, 21.61], [1.029, 9.936, 23.627], [8.813, 2.098, 15.496], [8.032, 9.941, 23.628], [9.779, 5.015, 21.807], [6.279, 8.793, 23.199], [6.277, 10.269, 21.818], [1.03, 6.13, 22.09], [8.225, 3.292, 19.135], [9.542, 5.192, 17.651], [4.525, 9.94, 23.633], [4.469, 2.067, 14.987], [9.784, 7.543, 21.607], [2.779, 3.548, 23.208], [6.278, 3.551, 23.203], [8.026, 2.255, 23.579], [2.547, 2.267, 19.329], [9.777, 3.549, 23.206], [9.78, 10.269, 21.811], [6.274, 6.524, 17.898], [6.497, 7.659, 19.53], [7.348, 8.407, 14.817], [4.53, 2.253, 23.583], [4.455, 1.437, 19.711], [1.144, 5.224, 18.204], [1.029, 0.884, 22.106], [9.798, 2.101, 19.557], [1.158, 6.392, 19.863], [1.028, 7.494, 23.566], [7.606, 5.071, 18.365], [1.029, 4.693, 23.624], [1.795, 9.664, 16.663], [0.917, 5.186, 16.085], [8.224, 8.644, 19.344], [6.279, 5.016, 21.802], [8.031, 7.5, 23.561], [6.274, 2.295, 21.623], [2.78, 5.013, 21.81], [2.78, 7.574, 19.473], [8.029, 6.133, 22.088], [3.437, 9.813, 15.657], [4.53, 4.697, 23.624], [7.843, 6.114, 20.004], [2.778, 8.791, 23.198], [2.649, 1.341, 17.529], [9.521, 4.152, 15.882], [1.024, 2.25, 23.58], [4.527, 6.679, 19.929], [7.987, 0.96, 19.974], [9.418, 5.2, 14.249], [6.28, 7.546, 21.609], [4.597, 9.044, 12.317], [1.04, 1.042, 19.967], [2.802, 1.404, 12.808], [1.82, 0.778, 10.401], [2.796, 6.441, 17.875], [4.532, 7.499, 23.561], [0.498, 2.736, 16.392], [6.353, 2.307, 19.426], [2.778, 10.267, 21.814], [6.348, 4.216, 13.929], [6.438, 1.304, 17.609], [4.529, 6.132, 22.089], [7.796, 10.125, 18.241], [5.56, 8.079, 10.15], [0.846, 7.985, 16.502], [4.532, 0.12, 17.556], [4.508, 5.381, 17.999], [4.726, 4.732, 16.059], [0.717, 3.505, 19.284], [5.792, 4.054, 18.808], [2.856, 3.263, 15.993], [9.549, 0.936, 17.796], [7.78, 9.264, 16.502], [5.282, 7.093, 12.071], [4.308, 3.328, 12.972], [6.659, 1.691, 14.858], [2.762, 9.297, 18.448], [7.851, 5.295, 12.859], [4.231, 0.01, 13.891], [5.845, 9.404, 18.719], [6.248, 10.114, 14.448]]}, "structure_after_r2SCAN": {"cell_angstrom": [10.5, 10.5, 29.0], "elements": "O O Si O Si O Si O O O O Si O Si O O Si O O O O O O Si O O O O Si O O O Si Si Si O O Si O O Si O Si O O Si Si O O Si O Si Si O Si Si O O O O O O O O O O O Si O O Si Si Hf O O Hf O Hf Hf O O O O O O Hf O Hf O O O O O Hf Hf O Hf Hf O O Hf Hf O O Hf Hf Hf O O Hf O Hf O O O O O O Hf Hf O O O Hf O Hf O O O O O O O O O O O O Hf O O O Hf Hf O O Y Mg O O O Y O O Mg Y Y O Mg Mg O O", "tags": "111000110001001010101111110011110111101001001100010100001011100110110101222222112212222211212222122111211211212111222212121211211121111121121121111111111111111111", "positions_angstrom": [[6.652, 2.62, 10.394], [2.334, 4.269, 13.889], [0.319, 6.195, 10.886], [10.055, 2.446, 9.163], [4.059, 4.326, 6.213], [10.076, 6.903, 8.005], [2.389, 5.706, 13.102], [6.084, 6.745, 14.884], [9.13, 8.247, 6.126], [6.52, 6.773, 7.968], [8.006, 0.011, 6.058], [5.091, 9.53, 10.878], [5.602, 4.932, 6.147], [1.937, 6.441, 5.905], [1.109, 7.3, 9.961], [5.473, 0.71, 6.796], [8.344, 7.858, 11.602], [7.048, 4.171, 8.2], [7.1, 7.28, 12.469], [9.766, 10.467, 7.911], [9.132, 0.322, 10.31], [8.082, 7.898, 9.989], [4.025, 10.233, 9.92], [3.151, 1.035, 9.661], [4.88, 4.601, 9.812], [9.68, 6.942, 11.768], [3.003, 5.303, 5.367], [2.064, 6.485, 7.531], [9.167, 0.27, 11.904], [7.092, 4.56, 16.148], [3.787, 2.478, 10.125], [1.784, 6.984, 13.859], [3.913, 1.186, 6.64], [9.75, 1.502, 16.185], [6.511, 4.16, 9.822], [8.095, 1.41, 12.368], [1.433, 5.533, 11.803], [9.46, 9.825, 6.421], [7.176, 5.101, 10.908], [7.665, 1.368, 8.253], [1.809, 9.397, 6.163], [8.598, 9.315, 12.261], [6.841, 5.403, 7.145], [6.835, 9.361, 8.172], [0.055, 0.318, 15.521], [0.449, 3.493, 10.044], [6.793, 7.977, 9.027], [0.389, 10.054, 5.638], [3.007, 0.001, 5.93], [6.657, 1.497, 11.555], [3.948, 2.685, 5.921], [3.52, 3.894, 9.218], [1.074, 7.456, 8.366], [0.328, 6.162, 5.6], [9.141, 1.09, 8.928], [9.542, 6.713, 6.478], [8.941, 7.959, 14.452], [3.537, 4.511, 7.694], [6.366, 10.528, 10.915], [5.59, 1.76, 12.71], [10.155, 4.91, 10.135], [3.166, 1.264, 8.085], [1.465, 8.93, 7.726], [0.71, 2.828, 11.51], [3.915, 5.721, 12.549], [2.218, 7.992, 5.401], [0.156, 0.476, 12.475], [5.824, 5.175, 15.244], [8.254, 5.712, 6.365], [1.905, 3.944, 9.434], [6.946, 0.243, 7.302], [1.366, 1.363, 11.844], [9.369, 8.881, 23.054], [2.365, 2.384, 21.485], [7.614, 4.788, 23.48], [7.618, 0.973, 21.965], [9.363, 2.386, 21.482], [4.116, 0.973, 21.968], [0.063, 6.926, 14.852], [2.529, 3.999, 18.052], [2.366, 7.631, 21.468], [0.617, 10.025, 23.486], [8.5, 2.221, 15.398], [7.62, 10.03, 23.486], [9.367, 5.104, 21.666], [5.868, 8.882, 23.058], [5.866, 10.358, 21.676], [0.619, 6.219, 21.948], [7.832, 3.393, 19.045], [9.195, 5.253, 17.555], [4.114, 10.029, 23.491], [4.163, 2.14, 14.95], [9.372, 7.632, 21.466], [2.368, 3.637, 23.066], [5.866, 3.64, 23.062], [7.615, 2.344, 23.437], [2.153, 2.322, 19.204], [9.365, 3.638, 23.064], [9.368, 10.358, 21.67], [5.919, 6.621, 17.754], [6.11, 7.747, 19.395], [7.099, 8.486, 14.757], [4.118, 2.342, 23.442], [4.075, 1.514, 19.557], [0.774, 5.285, 18.1], [0.617, 0.972, 21.964], [9.411, 2.202, 19.432], [0.765, 6.476, 19.723], [0.617, 7.583, 23.424], [7.246, 5.159, 18.241], [0.617, 4.782, 23.482], [1.449, 9.774, 16.526], [0.578, 5.282, 15.974], [7.844, 8.735, 19.268], [5.867, 5.105, 21.66], [7.62, 7.589, 23.419], [5.862, 2.384, 21.481], [2.369, 5.102, 21.668], [2.386, 7.652, 19.328], [7.618, 6.222, 21.946], [3.093, 9.897, 15.527], [4.118, 4.786, 23.482], [7.438, 6.205, 19.87], [2.367, 8.88, 23.056], [2.258, 1.397, 17.396], [9.203, 4.247, 15.766], [0.613, 2.339, 23.439], [4.135, 6.767, 19.782], [7.592, 1.05, 19.831], [9.154, 5.254, 14.117], [5.869, 7.635, 21.467], [4.53, 9.037, 12.29], [0.635, 1.116, 19.833], [2.703, 1.378, 12.72], [1.71, 0.796, 10.328], [2.412, 6.51, 17.748], [4.121, 7.588, 23.419], [0.185, 2.839, 16.297], [5.969, 2.401, 19.292], [2.367, 10.356, 21.672], [6.068, 4.286, 13.85], [6.086, 1.401, 17.438], [4.118, 6.221, 21.947], [7.454, 10.195, 18.141], [5.534, 8.108, 10.117], [0.547, 8.081, 16.335], [4.167, 0.2, 17.411], [4.149, 5.49, 17.88], [4.408, 4.84, 15.941], [0.35, 3.578, 19.184], [5.422, 4.137, 18.656], [2.54, 3.335, 15.911], [9.194, 1.043, 17.673], [7.606, 9.296, 16.427], [5.152, 7.107, 12.071], [4.112, 3.326, 12.937], [6.327, 1.774, 15.0], [2.416, 9.367, 18.299], [7.608, 5.289, 12.822], [4.011, 0.012, 13.823], [5.508, 9.48, 18.525], [5.954, 10.197, 14.505]]}, "run_times": ["melt and quench of 2 cells with the learned potential PET-MAD, 64 runs (162 atoms): 3,751 to 5,517 s each on 4 vCPUs (AMD EPYC).", "r²SCAN relaxation, 128 runs (162 atoms): 134 to 1,151 s each on 16 vCPUs (AMD EPYC, Intel Xeon).", "HSE06 single point, 4 runs (162 atoms): 426 to 586 s each on 16 vCPUs (AMD EPYC)."]}